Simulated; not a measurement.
{"formula": "BaCrO4", "space_group": "Pnma", "property": "large polarons", "method": {"name": "r²SCAN, by Fröhlich's model and Feynman's solution of it, from the band masses, the Born charges and the vibrations at Γ", "program": "dft", "known_error": "In our tests on six simple semiconductors and halides, the electrons' coupling lay within 20% of the value that follows from measurements in five (listed by Devreese, arXiv:cond-mat/0004497) and was half of it in CuCl (whose measured phonon we took from memory), and holes, edges of d or f bands and compounds of Pb, Bi or Po weren't tested."}, "notes": ["The remaining notes are on the crystal's structure and ground state.", "In a chromate or an alkali metal's vanadate, the gap in r²SCAN can be too wide, as four were by 15 to 23% in our tests."], "caution": "Some of these results are doubtful; see the notes after them.", "structure": {"cell": {"a": 9.104, "b": 5.534, "c": 7.335}, "sites": [["Ba", "4c", 0.1836, 0.25, 0.1558], ["Cr", "4c", 0.058, 0.25, 0.6938], ["O", "4c", 0.1824, 0.25, 0.5335], ["O", "4c", 0.3908, 0.25, 0.8858], ["O", "8d", 0.0815, 0.0092, 0.8222]], "relaxed_in": "r²SCAN", "starting_structure": "a calculated one from the Materials Project"}, "values": {"electron_frohlich_coupling": null, "electron_polaron_binding_meV": null, "electron_polaron_mass_m_e": null, "hole_frohlich_coupling": null, "hole_polaron_binding_meV": null, "hole_polaron_mass_m_e": null, "mean_longitudinal_polar_phonon_meV": null}, "ground_state": {"method": "r²SCAN", "program": "dft", "energy_above_hull_meV_per_atom": 0, "magnetic_order": "none"}, "notes_on_the_results": {"notes": ["A vibration at Γ is imaginary, at 35i cm⁻¹, so the crystal would distort. That vibration's kinetic energy is 66% O and 24% Ba. The model can't be solved with that vibration. ε∞, which doesn't depend on the vibrations, is 3.44."]}, "run_times": {"this_property": ["r²SCAN DFPT Γ-point phonons, permittivity and Born charges with their ground state (24 atoms, 24 k-points, further k-points of its own for the field's response): 55 s on 16 vCPUs (AMD EPYC).", "r²SCAN single point with band energies, 2 runs (24 atoms, 24 k-points, bands at 56 k-points): 9 to 15 s each on 16 vCPUs (AMD EPYC).", "r²SCAN single point with band energies (24 atoms, 24 k-points, bands at 5 k-points): 12 s on 4 vCPUs (AMD EPYC).", "Together these used 22 vCPU-minutes."]}}